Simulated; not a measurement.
{"material": "Al0.67Sc0.33N with Mg on 12.5% of the cation sites and compensating vacancies on 4.17% of the N sites, stress-free", "wanted": "its permittivity, stiffness and piezoelectric constants", "series": ["Wurtzites with 6 Mg on cation sites and 2 anion vacancies, in a cell of 48 formula units, stress-free: the host changes", "Al0.67Sc0.33N with 3n Mg on cation sites and n anion vacancies, in a cell of 48 formula units, stress-free: the number n changes", "Al0.67Sc0.33N with 6 X on cation sites and 2 anion vacancies, in a cell of 48 formula units, stress-free: the element X changes"], "method": "Plane-wave PAW DFT in our DFT code, at 0 K, in a neutral periodic cell of 48 formula units, Al26Sc16Mg6N46, with a smooth cutoff centred at 570 eV (510 in HSE06). Structures were searched with the learned potential PET-MAD, and relaxed on the forces of r²SCAN+rVV10. The cations are in one fixed quasi-random arrangement. Vacancies and guest anions are on the lowest sites that a search of the stress-free phase found. The cell's a and c are relaxed, and it keeps its hexagonal shape. Values in r²SCAN, PBEsol, LDA and HSE06 are each relaxed again in that functional, on its own lattice. Gaps are between the last filled and the first empty level on four k-points that include Γ, after a search for lower electronic states. Optical permittivities and Born charges are by perturbation theory, on k-points that our DFT code refines. The ions' harmonic response, the stiffness and the Berry phases are by finite differences on the k-point (¼, ¼, ¼), and in HSE06 on those four points.", "definitions": "Permittivities are relative and at fixed strain, stiffnesses are at fixed field, and piezoelectric constants are the proper ones. All are those of one domain, with no part from moving walls, hopping defects or a change of phase. Axis 3 is c, from a cation to the anion that it bonds along c, and the tensors are averaged about it. d33f = e33/C33 and e31f = e31 − e33·C13/C33 are a clamped film's, kt² = e33²/(e33² + ε₀·ε33·C33), and the sound speed is the longitudinal one at open circuit. The effective polar frequency is that at which one vibration with all the Born charges' strength would give the ions' part of the permittivity. The shifts are means along axis 3, for a field or a strain along it, and linearity is tested only there. Coordinations are Hoppe's effective ones.", "known_errors": ["Mean errors of r²SCAN+rVV10 against measurements at room temperature, with marks that were set beforehand: undoped wurtzites' stiffness, 5% on 15 values (mark 10%); undoped wurtzites' piezoelectric constants, 17% on 6 values (mark 20%); undoped wurtzites' static permittivity, 8% on 5 values (mark 15%); AlScN's stiffness, 5% on 14 values (mark 10%) and 8% on 6 changes with doping (mark 50%); AlScN's piezoelectric constants e, 10% on 11 values (mark 20%) and 22% on 2 changes with doping (mark 50%); AlScN's piezoelectric constants d, 13% on 7 values (mark 30%); d33 in wurtzite alloys other than AlScN, 57% on 4 values (mark 30%), which misses; their gain in d33, 37% on 6 changes with doping (mark 50%); AlN alloys' coupling, 36% on 7 values (mark 30%) and 65% on 2 changes with doping (mark 50%), which misses; AlN alloys' sound speed, 6% on 5 values (mark 7%) and 20% on 3 changes with doping (mark 50%); AlN alloys' static permittivity, 19% on 8 values (mark 20%); wurtzites' optical permittivity, 12% on 11 values (mark 10%) and 37% on 5 changes with doping (mark 50%), which misses.", "For AlN and its alloys alone, the sizes were off by these amounts: static permittivity −35 to +15% (9 values); constants e −13 to +24% (14 values); constants d −22 to +28% (9 values); coupling −4 to +94% (7 values); stiffness −16 to +14% (19 values); optical permittivity −6 to −3% (3 values).", "Most alloys' measured values are films' or resonators', and laboratories differ by up to about half, so that error may not all be the method's. Strained films, GaN's piezoelectric constants and hosts other than AlN, GaN and ZnO weren't checked against measurements.", "Against denser k-meshes, in three alloys, the semilocal permittivities, stiffnesses and e33 moved by 0.2% at most, and the shears' e by under 2%.", "In 8 polar cells VASP, along our DFT code's patterns of shifts, differed on average by 12.6% in the ions' part of ε33, 1.2% in e33 and 0.3% in C33.", "In 12 nitride alloys, the standard deviation between two or three quasi-random arrangements was 0 to 8% in e33, 1 to 12% in d33f and 0 to 5% in ε33."], "phases": {"wurtzite": {"static_permittivity_33": {"r²SCAN+rVV10": 14.88, "r²SCAN": 14.82, "PBEsol": 16.3, "LDA": 16.24, "HSE06": 14.58}, "static_permittivity_11": {"r²SCAN+rVV10": 9.8, "r²SCAN": 9.82, "PBEsol": 10.47, "LDA": 10.27, "HSE06": 9.56}, "optical_permittivity_33": {"r²SCAN+rVV10": 5.45, "r²SCAN": 5.4, "PBEsol": 6.1, "LDA": 6.05, "HSE06": 5.07}, "optical_permittivity_11": {"r²SCAN+rVV10": 5.06, "r²SCAN": 5.03, "PBEsol": 5.55, "LDA": 5.51, "HSE06": 4.76}, "e33_C_per_m2": {"r²SCAN+rVV10": 2.81, "r²SCAN": 2.69, "PBEsol": 3.08, "LDA": 3.3, "HSE06": 2.75}, "e31_C_per_m2": {"r²SCAN+rVV10": -0.65, "r²SCAN": -0.61, "PBEsol": -0.68, "LDA": -0.73, "HSE06": -0.62}, "e15_C_per_m2": {"r²SCAN+rVV10": -0.24, "r²SCAN": -0.23, "PBEsol": -0.24, "LDA": -0.23, "HSE06": -0.23}, "d33_pm_per_V": {"r²SCAN+rVV10": 38.0, "r²SCAN": 33.9, "PBEsol": 60.2, "LDA": 72.4, "HSE06": 36.4}, "d31_pm_per_V": {"r²SCAN+rVV10": -13.0, "r²SCAN": -11.6, "PBEsol": -20.2, "LDA": -24.1, "HSE06": -12.4}, "d15_pm_per_V": {"r²SCAN+rVV10": -2.5, "r²SCAN": -2.4, "PBEsol": -2.6, "LDA": -2.4, "HSE06": -2.3}, "d33f_pm_per_V": {"r²SCAN+rVV10": 18.17, "r²SCAN": 16.97, "PBEsol": 23.85, "LDA": 25.79, "HSE06": 17.68}, "e31f_C_per_m2": {"r²SCAN+rVV10": -2.79, "r²SCAN": -2.57, "PBEsol": -3.45, "LDA": -3.92, "HSE06": -2.7}, "thickness_coupling_kt2_percent": {"r²SCAN+rVV10": 27.9, "r²SCAN": 25.8, "PBEsol": 33.7, "LDA": 37.1, "HSE06": 27.4}, "C33_GPa": {"r²SCAN+rVV10": 155, "r²SCAN": 158, "PBEsol": 129, "LDA": 128, "HSE06": 156}, "C11_GPa": {"r²SCAN+rVV10": 261, "r²SCAN": 260, "PBEsol": 247, "LDA": 260, "HSE06": 263}, "C12_GPa": {"r²SCAN+rVV10": 134, "r²SCAN": 130, "PBEsol": 132, "LDA": 143, "HSE06": 132}, "C13_GPa": {"r²SCAN+rVV10": 118, "r²SCAN": 116, "PBEsol": 116, "LDA": 124, "HSE06": 117}, "C44_GPa": {"r²SCAN+rVV10": 95, "r²SCAN": 95, "PBEsol": 91, "LDA": 97, "HSE06": 97}, "sound_speed_along_c_km_per_s": {"r²SCAN+rVV10": 8.12, "r²SCAN": 8.13, "PBEsol": 7.73, "LDA": 7.79, "HSE06": 8.13}, "gap_eV": {"r²SCAN+rVV10": 1.63, "r²SCAN": 1.75, "PBEsol": 1.28, "LDA": 1.27, "HSE06": 2.48}, "lattice_constants_A": {"r²SCAN+rVV10": [3.332, 4.893], "r²SCAN": [3.334, 4.918], "PBEsol": [3.343, 4.854], "LDA": [3.322, 4.783], "HSE06": [3.333, 4.901]}, "what_explains_them_in_r²SCAN+rVV10": {"c_over_a": 1.468, "mean_u": 0.4132, "least_and_most_buckling_of_a_column_A": [-0.04, 0.63], "volume_per_cation_site_A3": 23.53, "density_g_per_cm3": 3.251, "by_element": {"Al": {"coordination": 3.9, "bond_A": 1.901, "bader_charge_e": 2.49, "born_charge_11_33_e": [2.6, 2.72], "shift_against_N_pm_per_MV_per_cm": 0.31, "shift_against_N_pm_per_percent_of_strain": 1.24}, "Sc": {"coordination": 4.0, "bond_A": 2.094, "bader_charge_e": 1.87, "born_charge_11_33_e": [2.93, 3.28], "shift_against_N_pm_per_MV_per_cm": 0.55, "shift_against_N_pm_per_percent_of_strain": 1.93}, "Mg": {"coordination": 3.4, "bond_A": 2.051, "bader_charge_e": 1.68, "born_charge_11_33_e": [1.87, 2.02], "shift_against_N_pm_per_MV_per_cm": 0.56, "shift_against_N_pm_per_percent_of_strain": 2.22}, "N": {"coordination": 3.8, "bond_A": 1.962, "bader_charge_e": -2.28, "born_charge_11_33_e": [-2.73, -2.94]}}, "largest_shear_stress_that_the_held_shape_leaves_GPa": 0.9, "vacancies'_and_guest_anions'_sites": [{"what": "anion vacancy", "bonded_sites": ["Al", "Mg", "Mg", "Sc"], "nearest_dopant_A": 1.9, "nearest_vacancy_A": 3.3}, {"what": "anion vacancy", "bonded_sites": ["Al", "Al", "Mg", "Mg"], "nearest_dopant_A": 2.0, "nearest_vacancy_A": 3.3}], "effective_polar_frequency_11_33_per_cm": [573, 435], "ions'_part_of_the_permittivity_33": {"linear": 9.42, "between fields of ±1 MV/cm": 9.42}, "with_the_ions_clamped": {"e33_C_per_m2": -0.31, "C33_GPa": 328}, "ions'_part_of_e33_C_per_m2": {"linear": 3.12, "between strains of ±0.5%": 3.12}}}}, "changes": {"from": "AlN with Sc on 33.3% of the cation sites, stress-free", "the wurtzite phase's static permittivity along c": {"r²SCAN+rVV10": 1.95, "r²SCAN": 1.93, "PBEsol": 2.39, "LDA": 2.48, "HSE06": 1.8, "methods_agree_on_the_sign": "yes"}, "the wurtzite phase's e33, in C/m²": {"r²SCAN+rVV10": 0.29, "r²SCAN": 0.28, "PBEsol": 0.39, "LDA": 0.45, "HSE06": 0.22, "methods_agree_on_the_sign": "yes"}, "the wurtzite phase's d33 with its plane clamped, in pm/V": {"r²SCAN+rVV10": 6.11, "r²SCAN": 5.65, "PBEsol": 9.33, "LDA": 10.5, "HSE06": 5.51, "methods_agree_on_the_sign": "yes"}, "the wurtzite phase's thickness coupling kt², in %": {"r²SCAN+rVV10": 6.9, "r²SCAN": 6.5, "PBEsol": 9.7, "LDA": 10.7, "HSE06": 6.0, "methods_agree_on_the_sign": "yes"}, "the wurtzite phase's C33, in GPa": {"r²SCAN+rVV10": -54, "r²SCAN": -55, "PBEsol": -56, "LDA": -59, "HSE06": -52, "methods_agree_on_the_sign": "yes"}}, "r²SCAN+rVV10_structure_of_the_wurtzite_phase": {"cell_A": [[9.997, 0.0, 0.0], [0.0, 11.544, 0.0], [0.0, 0.0, 9.786]], "fractional_positions": {"Al": "0.0035 0.0021 0.0080; 0.1652 0.2438 0.0153; 0.9920 0.1530 0.2573; 0.9926 0.0045 0.5011; 0.9609 0.1418 0.7711; 0.1610 0.9227 0.2537; 0.9891 0.4940 0.4470; 0.9969 0.6921 0.7102; 0.1660 0.9251 0.7536; 0.3412 0.1630 0.2676; 0.5072 0.4059 0.2691; 0.5156 0.2455 0.5058; 0.3474 0.4959 0.0264; 0.5042 0.7516 0.0022; 0.5127 0.9183 0.2577; 0.5195 0.7501 0.5015; 0.5094 0.9141 0.7474; 0.8338 0.2404 0.0082; 0.6673 0.1565 0.2592; 0.6761 0.9990 0.5033; 0.8324 0.2412 0.5078; 0.6718 0.1585 0.7530; 0.8362 0.9191 0.2561; 0.6720 0.5025 0.5105; 0.6712 0.6722 0.7583; 0.8357 0.9205 0.7476", "Sc": "0.1680 0.4100 0.2395; 0.9853 0.4955 0.0247; 0.1642 0.7464 0.9882; 0.1650 0.7566 0.4944; 0.3327 0.0011 0.9986; 0.4984 0.2506 0.9950; 0.3406 0.9913 0.4842; 0.3380 0.1642 0.7225; 0.4980 0.4214 0.7390; 0.3425 0.6758 0.2450; 0.3296 0.4984 0.4887; 0.3465 0.6783 0.7375; 0.6720 0.9952 0.9950; 0.8148 0.3996 0.2514; 0.8435 0.7515 0.9726; 0.6726 0.6649 0.2355", "Mg": "0.1568 0.2442 0.4549; 0.1631 0.4909 0.8119; 0.9939 0.6812 0.2671; 0.8125 0.3999 0.7555; 0.6607 0.4966 0.9934; 0.8201 0.7531 0.5066", "N": "0.9997 0.9986 0.1982; 0.1670 0.2252 0.2145; 0.9834 0.1597 0.4486; 0.1495 0.4160 0.4521; 0.0034 0.0017 0.6961; 0.0042 0.1667 0.9511; 0.1732 0.4113 0.9998; 0.9845 0.5058 0.2399; 0.1649 0.7629 0.2088; 0.9953 0.6474 0.5111; 0.1498 0.9298 0.4451; 0.1642 0.7690 0.7091; 0.0183 0.6274 0.8878; 0.1562 0.9240 0.9470; 0.3401 0.0005 0.2255; 0.5013 0.2422 0.2159; 0.3448 0.1735 0.4716; 0.5166 0.4061 0.4676; 0.3391 0.9881 0.7045; 0.5181 0.2384 0.7030; 0.3142 0.1738 0.9357; 0.4853 0.4181 0.9475; 0.3511 0.4918 0.2240; 0.5063 0.7682 0.1923; 0.3491 0.6824 0.4644; 0.5253 0.9098 0.4502; 0.3221 0.5067 0.6974; 0.5247 0.7589 0.6946; 0.3436 0.6579 0.9696; 0.4978 0.9060 0.9391; 0.6697 0.9994 0.2073; 0.8315 0.2237 0.1987; 0.6701 0.1616 0.4533; 0.8297 0.4071 0.4725; 0.6714 0.9988 0.7026; 0.8326 0.2310 0.6988; 0.6782 0.1673 0.9440; 0.8348 0.3968 0.9658; 0.6513 0.4874 0.2045; 0.8404 0.7666 0.1878; 0.6613 0.6562 0.4471; 0.8362 0.9261 0.4505; 0.6710 0.5167 0.7045; 0.8302 0.7612 0.7229; 0.6619 0.6744 0.9538; 0.8533 0.9302 0.9375"}}, "run_times": ["one phase's search with PET-MAD, and its r²SCAN+rVV10 relaxations in our DFT code, 2 runs (94 atoms): 548 to 4,032 s each on 8 vCPUs (AMD EPYC, Intel Xeon).", "r²SCAN+rVV10 relaxations and responses to fields and strains, for 1 phase, in our DFT code (94 atoms): 1,145 s on 16 vCPUs (Intel Xeon 6975P-C).", "the phases relaxed again in r²SCAN, in our DFT code, with steps from PET-MAD (94 atoms): 97 s on 8 vCPUs (Intel Xeon).", "r²SCAN relaxations and responses to fields and strains, for 1 phase, in our DFT code (94 atoms): 896 s on 16 vCPUs (Intel Xeon 6975P-C).", "the phases relaxed again in PBEsol, in our DFT code, with steps from PET-MAD (94 atoms): 60 s on 8 vCPUs (Intel Xeon).", "PBEsol relaxations and responses to fields and strains, for 1 phase, in our DFT code (94 atoms): 724 s on 16 vCPUs (AMD EPYC 9755).", "the phases relaxed again in LDA, in our DFT code, with steps from PET-MAD (94 atoms): 72 s on 8 vCPUs (Intel Xeon).", "LDA relaxations and responses to fields and strains, for 1 phase, in our DFT code (94 atoms): 777 s on 16 vCPUs (AMD EPYC 9755).", "HSE06 relaxations and responses to fields and strains, for 1 phase, in our DFT code (94 atoms): 9,347 s on 16 vCPUs (AMD EPYC 9755)."]}